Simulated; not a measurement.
{"formula": "BeInPO4", "space_group": "Pna2_1", "property": "relaxed structure and formation energy", "method": {"name": "r²SCAN", "program": "dft", "known_error": "On oxides and halides in our tests, it missed measured formation enthalpies by 0.07 eV per atom and volumes by 1% on average. Its competing phases and elements may have used any of our builds. Put on one zero, their energies agreed within 0.13 meV per atom in nine of ten, but about one magnetic run in fifty ended in another state."}, "notes": ["A learned potential took the relaxation's first steps, and DFT finished it. No distortion of lower symmetry was looked for, except any that an order of spins or orbitals brings, so the crystal may be unstable against one.", "The hull is built from a list of measured and predicted phases of these elements, in the same method. Most of those were relaxed by a learned potential and then loosely by DFT, which in a few left the potential's cell as it was.", "A label such as O1 counts that element's sites, in the structure's order.", "Our list of phases has no other structure of this formula, so none was compared.", "The gap in r²SCAN is typically 20 to 30% too narrow, by our tests."], "values": {"formation_energy_eV_per_atom": -2.339, "energy_above_hull_meV_per_atom": 0, "cohesive_energy_eV_per_atom": 5.33, "band_gap_eV": 2.76, "gap_is_direct": false, "least_direct_gap_eV": 3.11, "density_g_per_cm3": 4.06, "volume_Å3_per_atom": 12.79, "magnetic_order": "none", "dimensions_of_bonding": 3, "is_polar": true, "nearest_neighbours_Å": {"P–O": 1.53, "Be–O": 1.61, "In–O": 2.46}, "neighbours": {"Be": "4 O (1 at 1.61, 2 at 1.62 and 1 at 1.64 Å) [BeO₄ tetrahedron, angles 101 to 112°]", "In": "4 O at 2.46 to 2.72 Å [InO₄, all to one side, with angles of 59 to 133°; 1 more O at 3.23 Å]", "P": "4 O (1 at 1.53 and 3 at 1.54 Å)", "O1, O2, O3 and O4": "1 P at 1.53 to 1.54 Å, 1 Be at 1.61 to 1.64 Å and 1 In at 2.46 to 2.72 Å"}, "shortest_distances_of_other_pairs_Å": {"Be–In": 3.13, "In–In": 3.38}, "lowest_mixture_of_other_formulas": [{"formula": "In3(PO4)2", "space_group": "I-43d", "share_of_atoms": 0.531, "formation_energy_eV_per_atom": -2.091, "structure_is_from": "the Materials Project"}, {"formula": "Be3(PO4)2", "space_group": "C2/c", "share_of_atoms": 0.265, "formation_energy_eV_per_atom": -2.707, "structure_is_by_analogy": true}, {"formula": "BeO", "space_group": "P6_3mc", "share_of_atoms": 0.163, "formation_energy_eV_per_atom": -2.978, "structure_is_from": "the Materials Project"}, {"formula": "InP", "space_group": "F-43m", "share_of_atoms": 0.041, "formation_energy_eV_per_atom": -0.378, "structure_is_from": "the Materials Project"}], "energy_above_that_mixture_meV_per_atom": -10}, "structure": {"cell": {"a": 9.516, "b": 7.904, "c": 4.762}, "sites": [["Be", "4a", 0.1438, 0.1156, 0], ["In", "4a", 0.0565, 0.3644, 0.4792], ["P", "4a", 0.165, 0.9156, 0.5029], ["O", "4a", 0.0198, 0.8363, 0.5511], ["O", "4a", 0.1785, 0.0804, 0.6742], ["O", "4a", 0.1894, 0.9552, 0.1909], ["O", "4a", 0.2225, 0.2895, 0.1038]], "relaxed_in": "r²SCAN", "before_relaxation": {"source": "a guess, made by putting other elements into another crystal's structure, and relaxing or resizing it with learned potentials", "space_group": "Pna2_1", "cell": {"a": 9.552, "b": 7.975, "c": 4.791}, "sites": [["Be", "4a", 0.1451, 0.1109, 0], ["In", "4a", 0.0635, 0.3602, 0.4817], ["P", "4a", 0.1633, 0.9112, 0.5021], ["O", "4a", 0.0171, 0.8365, 0.5476], ["O", "4a", 0.1793, 0.0729, 0.6761], ["O", "4a", 0.1886, 0.9523, 0.1927], ["O", "4a", 0.2266, 0.2828, 0.0985]]}}, "notes_on_the_results": {"notes": ["Through its 4 O, Be shares an edge with 1 In, and corners with 2 In and 4 P. Through its 4 O, In shares an edge with 1 Be, and corners with 2 Be and 4 P. Through its 4 O, P shares corners with 4 Be and 4 In.", "The formation energy is relative to hcp Be, tetragonal In, black P (measured enthalpies usually start from red P or else from white P, which lies higher) and O₂ molecules.", "The relaxed crystal is itself among the listed phases, one built by analogy with a form of TlBePO₄.", "No moments survive from a start with parallel spins.", "The band gap is indirect, from Γ to a point near k = (0.5, 0.49, 0.27). The least direct gap lies at a point near k = (0.5, 0.5, 0.19). Here k is in the reciprocal axes of the conventional cell."]}, "run_times": {"relaxation_and_ground_state": ["The learned potential PET-MAD, first guess at the structure, which DFT may not use (28 atoms): 17 s on 4 vCPUs (AMD EPYC).", "r²SCAN single point, 2 runs (28 atoms): 6 s (45 k-points, spin-polarised) and 13 s (108 k-points) on 16 vCPUs.", "r²SCAN relaxation (28 atoms, 45 k-points, 6 steps): 18 s on 16 vCPUs (Intel Xeon).", "r²SCAN single point with band energies, 3 runs (28 atoms, 45 k-points): from 7 s (bands at 20 k-points) to 17 s (bands at 36 k-points) on 16 vCPUs, summing to 34 s.", "Together these used 20 vCPU-minutes."]}}